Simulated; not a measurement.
{"material": "amorphous Zn₄₆Al₂₇Hf₁₅In₁₂ oxide", "family": "amorphous oxide semiconductors", "design": {"base": "Zn", "second": "In", "second_percent": 12, "third": "Al", "third_percent": 27, "fourth": "Hf", "fourth_percent": 15}, "nominal_atomic_percent": {"Al": 11.51, "Hf": 6.4, "In": 5.12, "O": 57.36, "Zn": 19.62}, "method": "One cell of this glass, which learned potentials quenched from the melt and DFT then relaxed. One cell's values scatter about the glass's. Springs kept the hot anions from pairing. So fast a quench leaves more disorder than a real glass has, and the composition may really crystallise or unmix. VASP then calculated the cells in r²SCAN+rVV10 at one k-point, without spin. A cell counts as relaxed if no force is over 0.15 eV/Å. A learned potential proposes how the ions follow a strain or a field, and directions in which it slides are pinned. That can leave one cell's modulus a fifth too high. The moduli are Voigt's averages, an upper bound. Neighbours are counted within 1.32 times the cation's usual distance to its three nearest anions, and their means are over the cations. The mean bond length averages each kind of bond's median. The formation energy is from the elements' crystals and molecules, whose runs had their own cutoff and k-meshes, with no correction. The electrons' responses are plain r²SCAN's. The spectrum is of independent electrons on a finer mesh, with the empty bands raised by HSE06's shift. Tauc's line is fitted where α is 30,000 to 200,000 per cm, and no gap is given where it ends well below the cells' lowest transitions. The index is at 633 nm, from ε∞ in a finite field, with that spectrum's dispersion.", "check_against_measurements": {"summary": "Against measurements on dense films and bulk glasses of oxides and oxynitrides, this method's mean error, and its root-mean-square error in a change, were: density 1% low and 5% (45 cases); Young's modulus 18% low and 21% (29 cases); index 1% high and 3% (34 cases); dielectric constant κ 3% low and 37% (76 cases); Tauc gap 13% low and 23% (31 cases, and 1 with no value). Over amorphous materials of all sorts, they were 1% high and 2% for 50 bond lengths, and 1% high and 13% for 53 coordination numbers. No formation energy or thermal conductivity was compared.", "properties": {"density": {"bar": "met", "least_change_taken_as_resolved": "12%"}, "Young's modulus": {"bar": "missed, with an error in a change of 21% (23% among films), against a bar of 11% and 64% for predicting no change", "least_change_taken_as_resolved": "26%"}, "refractive index": {"bar": "missed, with an error in a change of 4.1% among films, against a bar of 3.5% and 19% for predicting no change", "least_change_taken_as_resolved": "7%"}, "dielectric constant κ": {"bar": "missed, with an error in a change of 37% (45% among films), against a bar of 15% and 90% for predicting no change", "least_change_taken_as_resolved": "57%"}, "mean bond length": {"bar": "missed, with an error in a change of 2.7% among films, against a bar of 2% and 22% for predicting no change", "least_change_taken_as_resolved": "4%"}, "mean coordination number": {"bar": "missed, with an error in a change of 13% (15% among films), against a bar of 10% and 69% for predicting no change", "least_change_taken_as_resolved": "17%"}}}, "atoms_in_the_cell": {"Al": 11, "Hf": 6, "In": 5, "O": 55, "Zn": 19}, "density_g_per_cm3": 5.396, "youngs_modulus_gpa": 86.564, "mean_coordination": 4.537, "mean_bond_length_angstrom": 1.96, "formation_energy_ev_per_atom": -2.425, "static_dielectric_constant": 11.519, "refractive_index": 1.865, "bulk_modulus_gpa": 90.031, "shear_modulus_gpa": 32.306, "electronic_dielectric_constant": 3.371, "hse06_gap_between_levels_at_gamma_ev": 3.089, "failures": [], "structure_from_the_learned_potential": {"cubic_cell_side_angstrom": 10.775, "positions_angstrom": {"Al": [[7.27, 1.58, 7.132], [6.816, 2.295, 1.582], [0.631, 3.753, 8.772], [5.754, 4.5, 7.494], [4.045, 5.768, 4.572], [9.565, 3.426, 0.641], [3.602, 2.514, 8.607], [9.418, 7.291, 7.255], [6.777, 9.307, 7.734], [10.764, 8.148, 1.348], [5.574, 4.152, 10.266]], "Hf": [[10.03, 0.707, 1.774], [4.347, 7.479, 7.084], [1.498, 0.321, 9.541], [4.51, 9.434, 4.496], [6.646, 9.747, 1.226], [10.653, 7.122, 4.361]], "In": [[6.944, 7.241, 5.203], [7.026, 3.944, 4.475], [8.076, 6.436, 1.877], [7.083, 0.307, 4.127], [2.753, 9.335, 1.175]], "O": [[0.339, 5.848, 5.756], [10.139, 7.653, 10.584], [0.94, 8.699, 4.867], [1.817, 9.256, 10.023], [0.016, 0.927, 3.749], [6.258, 8.988, 6.057], [3.532, 5.793, 2.942], [6.288, 0.254, 7.75], [10.483, 0.671, 10.509], [3.056, 9.821, 3.225], [10.031, 3.783, 9.83], [9.606, 7.663, 2.604], [4.132, 4.202, 8.135], [6.426, 3.084, 6.523], [5.56, 8.34, 8.556], [2.49, 0.8, 0.687], [4.676, 2.672, 10.028], [1.285, 5.354, 8.893], [7.021, 2.257, 3.32], [0.071, 2.715, 1.669], [0.258, 3.172, 7.12], [4.764, 9.183, 0.598], [8.18, 0.893, 5.768], [8.301, 10.645, 2.352], [5.876, 0.862, 1.209], [9.172, 3.583, 4.711], [8.313, 8.467, 8.027], [2.623, 4.372, 0.718], [0.312, 7.817, 7.644], [0.506, 5.597, 3.167], [5.086, 0.595, 4.978], [6.69, 4.483, 8.999], [4.783, 5.735, 10.623], [3.484, 9.283, 6.385], [7.129, 7.722, 0.618], [0.381, 9.816, 1.843], [9.004, 5.594, 7.568], [4.909, 4.181, 4.625], [6.091, 3.847, 1.176], [3.409, 1.954, 6.813], [8.939, 4.643, 1.668], [3.098, 7.15, 8.551], [4.811, 7.408, 4.696], [1.858, 2.556, 9.231], [6.163, 9.394, 3.258], [8.355, 2.131, 8.349], [3.169, 6.094, 6.042], [3.551, 0.627, 8.977], [1.038, 0.111, 7.559], [5.921, 6.06, 6.715], [1.643, 7.548, 1.36], [7.72, 10.135, 10.323], [8.4, 2.097, 0.767], [7.238, 5.863, 3.703], [8.991, 7.518, 5.514]], "Zn": [[3.111, 5.384, 9.599], [1.496, 1.799, 6.811], [1.964, 2.64, 0.826], [5.28, 7.575, 10.294], [1.352, 9.19, 6.712], [4.401, 0.87, 10.764], [1.901, 5.732, 1.912], [1.617, 6.129, 7.14], [8.505, 4.083, 8.66], [1.055, 7.525, 9.466], [10.219, 4.087, 3.138], [9.702, 1.726, 5.034], [8.641, 0.942, 9.767], [1.193, 10.169, 3.697], [9.909, 4.5, 6.262], [4.432, 4.805, 1.683], [4.332, 0.087, 7.281], [4.588, 2.455, 5.382], [8.559, 8.423, 9.951]]}}, "structure_relaxed_by_dft": {"cubic_cell_side_angstrom": 10.774, "positions_angstrom": {"Al": [[7.272, 1.577, 7.132], [6.815, 2.292, 1.589], [0.639, 3.753, 8.777], [5.762, 4.499, 7.485], [4.046, 5.757, 4.576], [9.559, 3.423, 0.639], [3.612, 2.504, 8.606], [9.408, 7.303, 7.246], [6.767, 9.307, 7.754], [10.759, 8.15, 1.346], [5.577, 4.147, 10.262]], "Hf": [[10.021, 0.715, 1.775], [4.376, 7.488, 7.064], [1.496, 0.318, 9.536], [4.498, 9.44, 4.493], [6.649, 9.73, 1.244], [10.644, 7.143, 4.347]], "In": [[6.939, 7.267, 5.166], [7.032, 3.951, 4.473], [8.078, 6.429, 1.865], [7.088, 0.308, 4.123], [2.737, 9.345, 1.179]], "O": [[0.349, 5.882, 5.75], [10.131, 7.632, 10.587], [0.942, 8.71, 4.858], [1.799, 9.247, 10.031], [0.007, 0.956, 3.748], [6.2, 8.959, 6.096], [3.525, 5.785, 2.947], [6.288, 0.256, 7.758], [10.488, 0.688, 10.509], [3.046, 9.837, 3.225], [10.033, 3.775, 9.826], [9.59, 7.678, 2.6], [4.143, 4.192, 8.132], [6.438, 3.083, 6.52], [5.555, 8.332, 8.574], [2.495, 0.794, 0.675], [4.708, 2.648, 10.012], [1.284, 5.359, 8.899], [7.036, 2.259, 3.323], [0.063, 2.716, 1.675], [0.261, 3.183, 7.123], [4.753, 9.185, 0.621], [8.178, 0.87, 5.777], [8.296, 10.639, 2.358], [5.875, 0.85, 1.239], [9.162, 3.583, 4.721], [8.306, 8.478, 8.023], [2.634, 4.361, 0.72], [0.296, 7.829, 7.641], [0.483, 5.604, 3.161], [5.094, 0.594, 4.96], [6.695, 4.48, 8.993], [4.784, 5.725, 10.62], [3.479, 9.285, 6.369], [7.119, 7.722, 0.62], [0.371, 9.823, 1.836], [9.008, 5.607, 7.56], [4.915, 4.172, 4.608], [6.085, 3.841, 1.179], [3.419, 1.947, 6.811], [8.926, 4.632, 1.669], [3.095, 7.164, 8.531], [4.79, 7.409, 4.694], [1.865, 2.55, 9.22], [6.184, 9.354, 3.282], [8.364, 2.13, 8.339], [3.187, 6.072, 6.057], [3.549, 0.614, 8.977], [1.033, 0.116, 7.556], [5.931, 6.053, 6.693], [1.637, 7.559, 1.398], [7.728, 10.138, 10.344], [8.397, 2.092, 0.77], [7.231, 5.866, 3.69], [8.982, 7.525, 5.502]], "Zn": [[3.124, 5.396, 9.573], [1.504, 1.806, 6.817], [1.969, 2.631, 0.831], [5.264, 7.572, 10.311], [1.354, 9.187, 6.709], [4.425, 0.847, 10.755], [1.893, 5.723, 1.906], [1.629, 6.14, 7.139], [8.514, 4.091, 8.642], [1.051, 7.513, 9.452], [10.222, 4.069, 3.144], [9.702, 1.728, 5.072], [8.642, 0.945, 9.764], [1.181, 10.195, 3.701], [9.929, 4.52, 6.243], [4.434, 4.794, 1.691], [4.332, 0.08, 7.283], [4.59, 2.451, 5.368], [8.557, 8.419, 9.95]]}}, "run_times": ["melt and quench on the learned potential PET-MAD-S 1.6 (with VASP's single points, to correct its pressure), 6 runs (96 to 99 atoms): 1,703 to 3,524 s each on 16 vCPUs (AMD EPYC, Intel Xeon).", "r²SCAN+rVV10 relaxation in VASP, 6 runs (96 to 99 atoms): 576 to 3,754 s each on 16 vCPUs (AMD EPYC, Intel Xeon).", "r²SCAN response to a field in VASP, 4 runs (96 to 99 atoms): 1,487 to 3,943 s each on 16 vCPUs (AMD EPYC).", "r²SCAN+rVV10 force constants in VASP, 4 runs (96 to 99 atoms): 1,239 to 6,516 s each on 16 vCPUs (AMD EPYC, Intel Xeon).", "r²SCAN+rVV10 elastic constants in VASP, 6 runs (96 to 99 atoms): 1,910 to 4,744 s each on 16 vCPUs (AMD EPYC, Intel Xeon).", "HSE06 levels in VASP, 4 runs (96 to 99 atoms): 142 to 299 s each on 16 vCPUs (AMD EPYC, Intel Xeon).", "r²SCAN optical spectrum in VASP, 4 runs (96 to 99 atoms): 1,187 to 1,824 s each on 16 vCPUs (AMD EPYC, Intel Xeon)."]}